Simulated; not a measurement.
{"formula": "Mn6O7F5", "space_group": "C2", "property": "refractive index and optical absorption", "method": {"name": "r²SCAN+U by independent particles, moved to HSE06's gap, without excitons, local fields, phonons or spin–orbit coupling", "program": "dft", "known_error": "We have no test on magnets, and in our tests on 54 other crystals with direct gaps over 1.2 eV, it missed the refractive index measured below the gap by 3% on average."}, "notes": ["The onsets share the error of HSE06's gap. In our tests on 44 magnetic insulators of 3d metals, HSE06 missed the measured gap, mostly an edge of absorption, by 0.7 eV on average, and was usually too wide.", "The remaining notes are on the crystal's structure and ground state.", "In our tests on oxides, the gap in r²SCAN with a U missed measured ones by 0.5 eV on average, and was about as often too wide as too narrow.", "r²SCAN+U can choose the wrong magnetic order, or give one to a crystal that really has none."], "caution": "Some of these results are doubtful; see the notes after them.", "structure": {"cell": {"a": 9.184, "b": 6.28, "c": 7.443, "beta": 115.84}, "sites": [["Mn", "2a", 0, 0, 0], ["Mn", "2b", 0, 0.034, 0.5], ["Mn", "4c", 0.1667, 0.5311, 0.6743], ["Mn", "4c", 0.186, 0.5299, 0.1554], ["O", "2a", 0, 0.7037, 0], ["O", "4c", 0.158, 0.2265, 0.6631], ["O", "4c", 0.1579, 0.8387, 0.6678], ["O", "4c", 0.2195, 0.0199, 0.0537], ["F", "2a", 0, 0.3182, 0], ["F", "4c", 0.0788, 0.5306, 0.3851], ["F", "4c", 0.0931, 0.0338, 0.3193]], "relaxed_in": "r²SCAN+U (U = 1.7 eV on Mn)", "starting_structure": "a calculated one from the Materials Project"}, "values": {"refractive_index_at_long_wavelengths": 2.19, "electronic_permittivity": 4.8, "refractive_index_at_589_nm": 2.36, "refractive_index_at_589_nm_by_polarisation": {"at 24° from c": 2.14, "along b": 2.42, "at 50° from a": 2.5}, "birefringence_at_long_wavelengths": 0.321, "birefringence_at_589_nm": 0.359, "abbe_number": null, "onset_of_direct_absorption_at_1_per_μm_eV": 2.62, "onset_above_band_gap_eV": 0.13, "onset_of_direct_absorption_at_10_per_μm_eV": 3.01, "direct_absorption_at_589_nm_per_μm": 0, "efficiency_of_an_ideal_solar_cell_0.5_μm_thick_by_direct_absorption_percent": 10.0}, "ground_state": {"method": "r²SCAN+U", "program": "dft", "energy_above_hull_meV_per_atom": 45, "magnetic_order": "antiferromagnetic"}, "notes_on_the_results": {"notes": ["Every transition is moved up by 1.40 eV, which makes the least direct gap 2.49 eV, as in HSE06. That is also its band gap.", "The transition across r²SCAN+U's least direct gap is weak: its Kane energy 2|p|²/m is 0.01 eV, as a mean over polarisations. No transition at that point up to 3.0 eV higher has a mean Kane energy of 1 eV.", "Some polarisation reaches 1 per μm at 2.54 eV, and at 2.80 eV all of them do, a spread of 0.26 eV. The first polarisation lies at 58° from c and the last at 3° from c, 61° apart. In between, the strongest absorption falls back to 1.5 per μm, at 2.69 eV.", "Up to 9 eV, the mean ε₂, smoothed by 0.1 eV, has peaks of 4.1 at 3.4 eV, 4.6 at 5.6 eV and 4.8 at 6.6 eV.", "The mean index rises by 0.2143 from 656 to 486 nm, for an Abbe number of 6.3, which doesn't count, since the crystal absorbs at or near those wavelengths.", "Sunlight (AM1.5G) offers 6.3 mA/cm² above the band gap of 2.49 eV, of which a film 500 nm thick on a mirror, with no reflection at its front, absorbs 5.0. With only the radiative loss of a perfect absorber with that gap, a film's efficiency would be 10.0%. That is as uncertain as the absorption near the edge.", "The shift exceeds the gap that it corrects, so the strength of the absorption near the edge is uncertain. Where that absorption is strong, the index is uncertain too, even at long wavelengths. In a magnet one shift for all transitions is crude, and those within an ion's own shell, which colour many such crystals, are missing.", "The remaining notes are on the crystal's structure and ground state.", "Another structure of this formula, one from the Materials Project in space group Cm, lies 18 meV per atom below the crystal."]}, "run_times": {"this_property": ["HSE06 single point with band energies (36 atoms, 24 k-points, bands at 5 k-points, spin-polarised): 3.2 min on 16 vCPUs (Intel Xeon).", "r²SCAN+U single point with independent-particle optics (36 atoms, 96 k-points, 48-point k-mesh for the optics, 318 bands, k·p interpolation between the k-points, spin-polarised): 6.2 min on 16 vCPUs (Intel Xeon).", "r²SCAN+U single point with independent-particle optics (36 atoms, 96 k-points, 1 k-point for the optics, 104 empty bands, spin-polarised): 2.7 min on 16 vCPUs (Intel Xeon).", "Together these used 3.2 vCPU-hours."]}}